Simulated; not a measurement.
{"formula": "Ba3CrO6", "space_group": "Cmc2_1", "property": "band gap under pressure", "method": {"name": "r²SCAN, from cells of slightly less and more volume with the shape and atoms relaxed, at 0 K", "program": "dft", "known_error": "In our tests of r²SCAN on nine mostly stiff crystals without moments, the gap's dE/d ln V was on average 1.0 eV from the measured one and its dE/dP 7 meV per GPa, though a soft crystal's error per GPa can be many times that."}, "structure": {"cell": {"a": 10.083, "b": 12.743, "c": 6.285}, "sites": [["Ba", "4a", 0, 0.0964, 0], ["Ba", "8b", 0.206, 0.4017, 0.0157], ["Cr", "4a", 0, 0.3142, 0.5646], ["O", "4a", 0, 0.3038, 0.3037], ["O", "4a", 0, 0.4385, 0.6426], ["O", "8b", 0.1315, 0.2579, 0.6694], ["O", "8b", 0.1624, 0.0046, 0.2599]], "relaxed_in": "r²SCAN", "starting_structure": "a calculated one from the Alexandria database"}, "values": {"gap_slope_with_pressure_meV_per_GPa": -56.6, "gap_slope_with_log_volume_eV": 2.05, "least_direct_gap_slope_with_log_volume_eV": 2.02, "hydrostatic_bulk_modulus_GPa": 36.2}, "ground_state": {"method": "r²SCAN", "program": "dft", "energy_above_hull_meV_per_atom": 18, "band_gap_eV": 0.94, "magnetic_order": "none"}, "notes_on_the_results": {"notes": ["With 2% less and more volume (steps of 0.02 in ln V), and the shape and atoms relaxed, the pressure changes by +0.77 and −0.67 GPa, which is a bulk modulus of 36.2 GPa. Each 1% of volume changes a by 0.37%, b by 0.45% and c by 0.18%.", "The r²SCAN gap changes by −39 meV when squeezed and by +43 meV when stretched, so dE/d ln V is 2.05 eV and dE/dP is −56.6 meV per GPa.", "The least direct gap changes by −38 meV when squeezed and by +43 meV when stretched, so its dE/d ln V is 2.02 eV and its dE/dP is −55.9 meV per GPa.", "The remaining notes are on the crystal's structure and ground state.", "At its size, the gap in r²SCAN is typically 20 to 40% too narrow, by our tests, and can be under half the real one."]}, "run_times": {"this_property": ["r²SCAN relaxation in a fixed cell, 6 runs (20 atoms, 90 k-points): from 34 s (4 steps) to 97 s (6 steps) on 16 vCPUs, summing to 4.7 min.", "r²SCAN single point with band energies, 3 runs (20 atoms, 54 k-points): from 18 s to 22 s (both of those: bands at 40 k-points) on 16 vCPUs (AMD EPYC), summing to 58 s.", "Together these used 91 vCPU-minutes."]}}